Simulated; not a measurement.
{"formula": "TiNiRhIn", "space_group": "I-4m2", "property": "optical response and colour of a metal", "method": {"name": "r²SCAN", "program": "dft", "known_error": "In our tests on 21 metals, its reflectance near 633 nm missed the measured one by 4 percentage points in the median, but by 19 to 28 in copper, TiN and AuAl₂, and in an earlier test by 38 in VN."}, "notes": ["The spectrum is that of independent particles, without local fields or spin–orbit coupling. The free electrons' damping isn't calculated, but taken as 0.1 eV. The transitions between bands are smeared by 0.1 eV, and their lifetimes, which would smooth peaks and dips, are left out.", "A reflectance is a flat surface's at normal incidence, and the colour is that of its mirror reflection in daylight. They and ε are means over polarisations. The film is free-standing and has that mean ε, and the sunlight is AM1.5G. The sphere is far smaller than the wavelength, and a value for a range is a mean over photon energy. The dip is the lowest clear local minimum from 390 to 750 nm, and its place is only rough.", "The lowest plasmon is taken as the first energy at which ε₁ rises through zero with an ε₂ under 2, or under 5 if that zero is sharp. The strongest peak of energy loss can lie far higher. Over 8 eV ε₁ often grazes zero, so the plasmon can be many eV wide, and another zero could have counted. Its energy hasn't been tested against measurement."], "values": {"unscreened_plasma_energy_of_free_electrons_eV": 2.02, "least_unscreened_plasma_energy_over_polarisations_eV": 1.61, "polarisation_of_plasmon_and_onset": "along c", "lowest_plasmon_eV": 13.13, "interband_onset_eV": null, "reflectance_percent": {"450 nm": 51, "550 nm": 58, "633 nm": 52, "650 nm": 52}, "permittivity_at_633_nm": {"ε1": 13, "ε2": 25}, "dip_in_reflectance": {"wavelength_nm": 480, "reflectance_percent": 49}, "interband_ε2": {"0.5 eV": 41, "0.75 eV": 30, "1 eV": 29, "1.25 eV": 28, "1.5 eV": 29, "2 eV": 26, "3 eV": 24, "5 eV": 8.6}, "colour_CIELAB": {"L*": 79, "a*": -2, "b*": 5, "C*": 5}, "sunlight_absorbed_by_an_opaque_piece_percent": 45, "daylight_through_a_10_nm_film_percent": 17, "width_of_hyperbolic_range_eV": 0.0, "absorption_of_a_small_sphere_in_water_um2_per_um3": {"400 to 700 nm": 9.9, "700 to 1350 nm": 3.9}, "mean_interband_ε2_from_800_to_2500_nm": 30}, "structure": {"cell": {"a": 4.066, "c": 7.156}, "sites": [["Ti", "2a", 0, 0, 0], ["Ni", "2c", 0, 0.5, 0.25], ["Rh", "2d", 0, 0.5, 0.75], ["In", "2b", 0, 0, 0.5]], "relaxed_in": "r²SCAN", "starting_structure": "a calculated one from the Alexandria database"}, "ground_state": {"method": "r²SCAN", "program": "dft", "energy_above_hull_meV_per_atom": 70, "magnetic_order": "none"}, "notes_on_the_results": {"notes": ["The free electrons' plasma energy is 2.02 eV (1.6 across c and 2.7 along c). The plasmon is given for light polarised along c, where the crystal conducts best. That polarisation's ε₁ first rises through zero at 0.72 eV, but with an ε₂ of 30 that is too damped to count as a plasmon. The lowest zero that is sharp, or has little loss, is the plasmon at 13.13 eV.", "Up to 8 eV, the mean ε₂ of the transitions between bands has local peaks of 25 at 3.2 eV and 5.6 at 7.2 eV. For light polarised along c, the ε₂ of the transitions between bands is already over 1 at 0.3 eV, the lowest energy that is looked at, so no onset is given. A clear window, in which it stays under 1 just above the plasmon, is looked for only where the plasmon lies under 5 eV.", "At 633 nm, depending on the polarisation, it reflects 55% across c and 47% along c, a contrast of 9 points by the unrounded values.", "The absorption of a small sphere of it in water has no strong, clear peak between 0.5 and 5 eV, but rises to 63 μm² per μm³ by 5 eV. The sphere's plasmon needs ε₁ near −3.5 and a small ε₂.", "From 0.3 eV, the lowest energy that is looked at, to 0.72 eV, ε₁ is negative for one polarisation and positive for another, and that is the widest of several such stretches. But to count as hyperbolic it has to be larger in size than ε₂ in both, and no such range is 0.05 eV wide. Within that stretch it comes nearest at 0.51 eV, where ε is 21 + 39i across c and −29 + 52i along c."]}, "run_times": {"this_property": ["r²SCAN single point with independent-particle optics (4 atoms, 972 k-points, 486-point k-mesh for the optics, 65 bands, k·p interpolation between the k-points): 36 s on 4 vCPUs (AMD EPYC)."]}}